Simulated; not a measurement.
{"formula": "C22H30MgO10", "space_group": "P-1", "property": "orbital make-up of the electronic states", "method": {"name": "r²SCAN+rVV10, with Löwdin's projections of the states", "program": "our DFT code", "known_error": "In our tests on 61 crystals, our DFT code and VASP agreed within 0.05 eV on a centre and 1 point on a share nine times in ten, but another choice of orbitals often changes a share by 10 to 60% of itself, and typically moves a centre by 0.1 eV, or by 0.3 for an early metal's d and 0.7 for a metal's p."}, "notes": ["Our DFT code projects the states on free atoms' orbitals, made orthogonal by Löwdin's method, and our own script averages over energy, so counts and shares are approximate.", "A shell's centre is the mean energy of the middle 80% of its filled states, over all its element's atoms, and its marks are the means around their 10% and 90% points. Its count includes its share of the bonds, so a formally empty shell has one too.", "Energies are from the valence-band top, and states are counted down to −12 eV. A shell may have gaps between its marks, so its centre is a mean and needn't be a level. Weight in a distant band can pull a mark far out, and the centre too.", "The shares of the highest filled and the lowest empty state are means over any states that are degenerate with them. Those within 0.3 eV can differ, since a flatter band nearby can outweigh that state.", "The rest of the states lies in shells that aren't named, such as most elements' outer s, or in no orbital, as between the atoms. Most metals' empty p shells aren't projected on, so their neighbours' counts and shares take in part of that weight.", "The remaining notes are on the crystal's structure and ground state.", "In a crystal of molecules, the gap in r²SCAN+rVV10 was typically 35 to 45% narrower than by G₀W₀ in our tests."], "caution": "Some of these results are doubtful; see the notes after them.", "structure": {"cell": {"a": 8.09, "b": 8.243, "c": 9.313, "alpha": 100.71, "beta": 90.97, "gamma": 114.49}, "sites": [["Mg", "1a", 0, 0, 0], ["H", "2i", 0.0092, 0.683, 0.4931], ["H", "2i", 0.0117, 0.1545, 0.5987], ["H", "2i", 0.0296, 0.2239, 0.2594], ["H", "2i", 0.1047, 0.5879, 0.8846], ["H", "2i", 0.167, 0.9338, 0.7596], ["H", "2i", 0.1461, 0.5849, 0.6985], ["H", "2i", 0.2068, 0.875, 0.4695], ["H", "2i", 0.2085, 0.45, 0.7956], ["H", "2i", 0.3119, 0.1915, 0.5938], ["H", "2i", 0.3933, 0.3121, 0.874], ["H", "2i", 0.3769, 0.5964, 0.05], ["H", "2i", 0.4428, 0.4758, 0.1599], ["H", "2i", 0.5118, 0.7863, 0.522], ["H", "2i", 0.4693, 0.4107, 0.5753], ["H", "2i", 0.4805, 0.8243, 0.8557], ["C", "2i", 0.0719, 0.7742, 0.419], ["C", "2i", 0.0793, 0.658, 0.2687], ["C", "2i", 0.1067, 0.5016, 0.7811], ["C", "2i", 0.1333, 0.7913, 0.1657], ["C", "2i", 0.2251, 0.5959, 0.3003], ["C", "2i", 0.319, 0.9244, 0.1813], ["C", "2i", 0.3725, 0.0849, 0.1241], ["C", "2i", 0.4236, 0.7141, 0.2876], ["C", "2i", 0.4608, 0.902, 0.2595], ["C", "2i", 0.4538, 0.2745, 0.5809], ["C", "2i", 0.4657, 0.6117, 0.1461], ["O", "2i", 0.0094, 0.7879, 0.0824], ["O", "2i", 0.0439, 0.9029, 0.7889], ["O", "2i", 0.186, 0.451, 0.3374], ["O", "2i", 0.272, 0.1325, 0.0564], ["O", "2i", 0.3834, 0.9736, 0.7062]], "relaxed_in": "r²SCAN+rVV10", "starting_structure": "a measured one from the Crystallography Open Database"}, "values": {"filled_shells": {"H 1s": {"electrons_per_atom": 0.6, "centre_eV": -4.87, "lower_mark_eV": -10.0, "upper_mark_eV": -2.7}, "C 2p": {"electrons_per_atom": 2.7, "centre_eV": -4.78, "lower_mark_eV": -9.0, "upper_mark_eV": -1.7}, "O 2p": {"electrons_per_atom": 4.8, "centre_eV": -3.61, "lower_mark_eV": -7.4, "upper_mark_eV": -0.3}}, "shares_within_0.3_eV_of_the_valence_band_top_percent": {"O 2p": 62, "C 2p": 32, "H 1s": 3, "the rest": 2}, "shares_within_0.3_eV_of_the_conduction_band_bottom_percent": {"C 2p": 64, "O 2p": 29, "H 1s": 1, "the rest": 7}, "shares_of_the_highest_filled_state_percent": {"O 2p": 69, "C 2p": 25, "H 1s": 3, "the rest": 3}, "shares_of_the_lowest_empty_state_percent": {"C 2p": 64, "O 2p": 27, "H 1s": 1, "the rest": 7}}, "ground_state": {"method": "r²SCAN+rVV10", "program": "our DFT code", "energy_above_hull_meV_per_atom": 152, "magnetic_order": "none"}, "notes_on_the_results": {"notes": ["What a shell has below the lowest energy that is counted, as in the 2s bands of N, O and F, is left out, so its count can be short. That limit may run through a band here, so the marks and centres of H 1s may depend on it.", "The remaining notes are on the crystal's structure and ground state.", "Its volume ends 6% smaller than in the measured structure from which it began. The calculation leaves out thermal and zero-point expansion."]}, "run_times": {"this_property": ["Our DFT code, r²SCAN+rVV10 single point with density of states (63 atoms, 48 k-points, 384-point k-mesh for the density of states): 2.0 min on 16 vCPUs (AMD EPYC)."]}}